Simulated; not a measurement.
{"formula": "ZrNiAl", "space_group": "P-62m", "property": "shifts of the vibrations at Γ with pressure", "method": {"name": "harmonic modes at Γ, from force constants by perturbation theory in r²SCAN, in cells with 2% less and more volume, with the shape and atoms relaxed", "program": "The DFT code, with our own scripts for the modes and their slopes", "known_error": "In our only test on a metal, Sb, the slope was nearly twice the measured one, while in 14 insulators without moments, half of 62 measured slopes, all under 10 cm⁻¹ per GPa, were met within 0.4."}, "notes": ["A Grüneisen parameter is −d ln ν/d ln V, and a slope is that times the frequency over the bulk modulus, both at zero pressure and 0 K.", "In our tests, two codes' Grüneisen parameters differed by up to 0.15 for lines above 170 cm⁻¹, and mostly by up to 0.4 for those from 90 to 150, and none under 90 was compared. For a line near 90 cm⁻¹ that pressure softens fast, they were −5.9 and −4.4.", "In our tests on 20 non-magnetic metals in r²SCAN, 1.5 times the k-points along each axis changed the highest line's Grüneisen parameter by 3% or less in 18, and by 10 and 14% in the other two.", "The k-points can move a metal's low modes far: in our tests a denser mesh raised one by half in one metal, and made a large imaginary one real in another."], "caution": "Some of these results are doubtful; see the notes after them.", "values": {"highest_mode_slope_cm-1_per_GPa": 3.9, "highest_mode_gruneisen_parameter": 1.7, "least_gruneisen_parameter_of_modes_from_50_cm-1": 1.44, "modes": [{"frequency_cm-1": 145, "symmetry": "E″", "allowed_in": "Raman", "gruneisen_parameter": 1.8, "slope_cm-1_per_GPa": 1.8, "kinetic_energy_and_motion": "Zr 100%"}, {"frequency_cm-1": 146, "symmetry": "A1′", "allowed_in": "Raman", "gruneisen_parameter": 1.7, "slope_cm-1_per_GPa": 1.6, "kinetic_energy_and_motion": "Zr 92%"}, {"frequency_cm-1": 148, "symmetry": "E′", "allowed_in": "Raman and infrared", "gruneisen_parameter": 2.1, "slope_cm-1_per_GPa": 2.1, "kinetic_energy_and_motion": "Zr 76%, Ni 19%"}, {"frequency_cm-1": 159, "symmetry": "A2′", "allowed_in": "neither Raman nor infrared", "gruneisen_parameter": 1.7, "slope_cm-1_per_GPa": 1.8, "kinetic_energy_and_motion": "Zr 78%, Al 22%"}, {"frequency_cm-1": 164, "symmetry": "E′", "allowed_in": "Raman and infrared", "gruneisen_parameter": 1.8, "slope_cm-1_per_GPa": 2.0, "kinetic_energy_and_motion": "Ni 90%"}, {"frequency_cm-1": 170, "symmetry": "A1″", "allowed_in": "neither Raman nor infrared", "gruneisen_parameter": 1.79, "slope_cm-1_per_GPa": 2.1, "kinetic_energy_and_motion": "Ni 100%"}, {"frequency_cm-1": 178, "symmetry": "A2″", "allowed_in": "infrared", "gruneisen_parameter": 1.72, "slope_cm-1_per_GPa": 2.1, "kinetic_energy_and_motion": "Ni 89%"}, {"frequency_cm-1": 178, "symmetry": "E′", "allowed_in": "Raman and infrared", "gruneisen_parameter": 1.44, "slope_cm-1_per_GPa": 1.7, "kinetic_energy_and_motion": "Ni 52%, Zr 44%"}, {"frequency_cm-1": 198, "symmetry": "E′", "allowed_in": "Raman and infrared", "gruneisen_parameter": 1.75, "slope_cm-1_per_GPa": 2.3, "kinetic_energy_and_motion": "Ni 90%"}, {"frequency_cm-1": 206, "symmetry": "A2″", "allowed_in": "infrared", "gruneisen_parameter": 1.59, "slope_cm-1_per_GPa": 2.2, "kinetic_energy_and_motion": "Ni 53%, Zr 39%"}, {"frequency_cm-1": 291, "symmetry": "E′", "allowed_in": "Raman and infrared", "gruneisen_parameter": 1.69, "slope_cm-1_per_GPa": 3.3, "kinetic_energy_and_motion": "Al 86%"}, {"frequency_cm-1": 293, "symmetry": "E″", "allowed_in": "Raman", "gruneisen_parameter": 1.47, "slope_cm-1_per_GPa": 2.9, "kinetic_energy_and_motion": "Al 100%"}, {"frequency_cm-1": 303, "symmetry": "A2′", "allowed_in": "neither Raman nor infrared", "gruneisen_parameter": 1.52, "slope_cm-1_per_GPa": 3.1, "kinetic_energy_and_motion": "Al 78%, Zr 22%"}, {"frequency_cm-1": 320, "symmetry": "E′", "allowed_in": "Raman and infrared", "gruneisen_parameter": 1.66, "slope_cm-1_per_GPa": 3.6, "kinetic_energy_and_motion": "Al 82%"}, {"frequency_cm-1": 330, "symmetry": "A2″", "allowed_in": "infrared", "gruneisen_parameter": 1.6, "slope_cm-1_per_GPa": 3.6, "kinetic_energy_and_motion": "Al 71%, Ni 25%"}, {"frequency_cm-1": 334, "symmetry": "A1′", "allowed_in": "Raman", "gruneisen_parameter": 1.7, "slope_cm-1_per_GPa": 3.9, "kinetic_energy_and_motion": "Al 92%"}], "bulk_modulus_GPa": 148, "percent_change_of_axes_for_1_percent_of_volume": {"a": 0.33, "c": 0.34}}, "structure": {"cell": {"a": 6.882, "c": 3.475}, "sites": [["Zr", "3f", 0.4093, 0, 0], ["Ni", "1a", 0, 0, 0], ["Ni", "2d", "1/3", "2/3", 0.5], ["Al", "3g", 0.7521, 0, 0.5]], "relaxed_in": "r²SCAN", "starting_structure": "a calculated one from the Materials Project"}, "ground_state": {"method": "r²SCAN", "program": "dft", "energy_above_hull_meV_per_atom": 0, "magnetic_order": "none"}, "notes_on_the_results": {"notes": ["If it's really a metal, free electrons largely hide the infrared lines.", "Its harmonic spectrum, by frozen waves, has a mode of 34i cm⁻¹ at L, so the crystal may distort at 0 K, and all of this is for the undistorted structure."]}, "run_times": {"this_property": ["r²SCAN relaxation in a fixed cell, 7 runs (9 atoms, 686 k-points): from 8 s (1 step) to 19 s (3 steps) on 16 vCPUs (AMD EPYC), summing to 84 s.", "r²SCAN DFPT Γ-point phonons with their ground state, 3 runs (9 atoms, 686 k-points): 9.9 to 11 min each on 16 vCPUs (AMD EPYC), summing to 32 min.", "Together these used 8.8 vCPU-hours."]}}